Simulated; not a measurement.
{"series": "Dopants on 3.12% of the O sites of Zn₂SnO₄ (1.5×10²¹ cm⁻³)", "what_changes": "the dopant", "about": "These values are gathered from the members' own records, and the series may have further members that aren't given here. A pair of members is compared in the methods that have both. The methods disagree on it if two put it in opposite orders, each by more than any stated margin, and it's otherwise too close to tell if one is within that margin. Signs are counted likewise. A percentage is null where the mean size is within the margin. Agreement between methods doesn't show that they're right.", "quantities": [{"quantity": "free electrons for each dopant, with holes negative", "methods_and_checks": ["Plane-wave PAW calculations in VASP 6.6.1 (our patched build) of ordered supercells with the undoped lattice, on r²SCAN's structures (with rVV10 in a layered host), with no spin–orbit coupling. Our own script unfolds their bands onto the host's."], "members": [{"member": "H", "note": "It takes the site O 8d, beside 3 Zn and 1 Sn. In HSE06, r²SCAN, TASK and LAK its effect on the Fermi level is uncertain. In TASK it mixes so much with the band that its mass is rough.", "HSE06": 1.0, "r²SCAN": 1.0, "TASK": 1.0, "LAK": 1.0}, {"member": "F", "note": "It takes the site O 8d, beside 3 Zn and 1 Sn. Another site or form lies close, and the other methods might prefer it.", "HSE06": 1.0, "r²SCAN": 1.0, "TASK": 1.0, "LAK": 1.0}, {"member": "Cl", "note": "It takes the site O 8d, beside 3 Zn and 1 Sn.", "HSE06": 1.0, "r²SCAN": 1.0, "TASK": 1.0, "LAK": 1.0}], "agreement": {"margin": 0.15, "all methods": {"on_each_member's_sign": {"agree": 3, "disagree": 0}, "on_each_pair's_order": {"agree": 0, "disagree": 0, "too_close_to_tell": 3}}, "r²SCAN against HSE06": {"on_each_member's_sign": {"agree": 3, "disagree": 0}, "on_each_pair's_order": {"agree": 0, "disagree": 0, "too_close_to_tell": 3}, "mean_difference": 0.0, "mean_absolute_difference_as_percent_of_the_mean_size": 0.0, "mean_absolute_difference_in_changes_between_members_as_percent_of_their_mean_size": null}, "TASK against HSE06": {"on_each_member's_sign": {"agree": 3, "disagree": 0}, "on_each_pair's_order": {"agree": 0, "disagree": 0, "too_close_to_tell": 3}, "mean_difference": 0.0, "mean_absolute_difference_as_percent_of_the_mean_size": 0.0, "mean_absolute_difference_in_changes_between_members_as_percent_of_their_mean_size": null}, "LAK against HSE06": {"on_each_member's_sign": {"agree": 3, "disagree": 0}, "on_each_pair's_order": {"agree": 0, "disagree": 0, "too_close_to_tell": 3}, "mean_difference": 0.0, "mean_absolute_difference_as_percent_of_the_mean_size": 0.0, "mean_absolute_difference_in_changes_between_members_as_percent_of_their_mean_size": null}}}, {"quantity": "the change in the gap between the host's band edges, at the undoped lattice, in eV", "methods_and_checks": ["Plane-wave PAW calculations in VASP 6.6.1 (our patched build) of ordered supercells with the undoped lattice, on r²SCAN's structures (with rVV10 in a layered host), with no spin–orbit coupling. Our own script unfolds their bands onto the host's. None of these functionals has the carriers' dynamical screening, which narrows a real doped crystal's gap, and only the hybrid has part of their exchange. The gap's narrowing by carriers missed our check: for Si in β-Ga₂O₃ and Zn in GaAs, HSE06 gave only about 12% of that inferred from measurements, and the meta-GGAs about 5%. It missed our check on the differences between one host's dopants. The array's shape matters. For 147 dopants in two shapes of cell, scaled to one concentration, r²SCAN's change of gap differed by a median of 0.012 eV (28% of it), and for one in ten by over 0.04 eV, or more than its own size. The edges are the host's own, at 0.56 of the way from Γ to Z and at Γ, and each is the mean of any states that the dopant splits, at one k-point of the cell. Its own states, a split-off one or another valley may lie further into the gap."], "members": [{"member": "H", "note": "It takes the site O 8d, beside 3 Zn and 1 Sn. In HSE06, r²SCAN, TASK and LAK its effect on the Fermi level is uncertain. In TASK it mixes so much with the band that its mass is rough.", "HSE06": 0.145, "r²SCAN": 0.284, "TASK": 0.212, "LAK": 0.271}, {"member": "F", "note": "It takes the site O 8d, beside 3 Zn and 1 Sn. Another site or form lies close, and the other methods might prefer it.", "HSE06": -0.218, "r²SCAN": -0.074, "TASK": -0.105, "LAK": -0.074}, {"member": "Cl", "note": "It takes the site O 8d, beside 3 Zn and 1 Sn.", "HSE06": -0.108, "r²SCAN": 0.043, "TASK": -0.007, "LAK": 0.06}], "agreement": {"margin": 0.01, "all methods": {"on_each_member's_sign": {"agree": 2, "disagree": 1}, "on_each_pair's_order": {"agree": 3, "disagree": 0}}, "r²SCAN against HSE06": {"on_each_member's_sign": {"agree": 2, "disagree": 1}, "on_each_pair's_order": {"agree": 3, "disagree": 0}, "mean_difference": 0.145, "mean_absolute_difference_as_percent_of_the_mean_size": 92.1, "mean_absolute_difference_in_changes_between_members_as_percent_of_their_mean_size": 3.3}, "TASK against HSE06": {"on_each_member's_sign": {"agree": 2, "disagree": 0, "too_close_to_tell": 1}, "on_each_pair's_order": {"agree": 3, "disagree": 0}, "mean_difference": 0.0937, "mean_absolute_difference_as_percent_of_the_mean_size": 59.7, "mean_absolute_difference_in_changes_between_members_as_percent_of_their_mean_size": 12.7}, "LAK against HSE06": {"on_each_member's_sign": {"agree": 2, "disagree": 1}, "on_each_pair's_order": {"agree": 3, "disagree": 0}, "mean_difference": 0.146, "mean_absolute_difference_as_percent_of_the_mean_size": 93.0, "mean_absolute_difference_in_changes_between_members_as_percent_of_their_mean_size": 11.6}}}, {"quantity": "the change in the gap once the lattice is free, in eV", "methods_and_checks": ["Plane-wave PAW calculations in VASP 6.6.1 (our patched build) of ordered supercells with the undoped lattice, on r²SCAN's structures (with rVV10 in a layered host), with no spin–orbit coupling. Our own script unfolds their bands onto the host's. None of these functionals has the carriers' dynamical screening, which narrows a real doped crystal's gap, and only the hybrid has part of their exchange. The gap's narrowing by carriers missed our check: for Si in β-Ga₂O₃ and Zn in GaAs, HSE06 gave only about 12% of that inferred from measurements, and the meta-GGAs about 5%. It missed our check on the differences between one host's dopants. The array's shape matters. For 147 dopants in two shapes of cell, scaled to one concentration, r²SCAN's change of gap differed by a median of 0.012 eV (28% of it), and for one in ten by over 0.04 eV, or more than its own size. The edges are the host's own, at 0.56 of the way from Γ to Z and at Γ, and each is the mean of any states that the dopant splits, at one k-point of the cell. Its own states, a split-off one or another valley may lie further into the gap. To that is added the undoped host's change of gap, in r²SCAN, under the strain that would free the doped cell."], "members": [{"member": "H", "note": "It takes the site O 8d, beside 3 Zn and 1 Sn. In HSE06, r²SCAN, TASK and LAK its effect on the Fermi level is uncertain. In TASK it mixes so much with the band that its mass is rough.", "HSE06": 0.103, "r²SCAN": 0.243, "TASK": 0.17, "LAK": 0.23}, {"member": "F", "note": "It takes the site O 8d, beside 3 Zn and 1 Sn. Another site or form lies close, and the other methods might prefer it.", "HSE06": -0.269, "r²SCAN": -0.125, "TASK": -0.156, "LAK": -0.125}, {"member": "Cl", "note": "It takes the site O 8d, beside 3 Zn and 1 Sn.", "HSE06": -0.209, "r²SCAN": -0.058, "TASK": -0.108, "LAK": -0.042}], "agreement": {"margin": 0.01, "all methods": {"on_each_member's_sign": {"agree": 3, "disagree": 0}, "on_each_pair's_order": {"agree": 3, "disagree": 0}}, "r²SCAN against HSE06": {"on_each_member's_sign": {"agree": 3, "disagree": 0}, "on_each_pair's_order": {"agree": 3, "disagree": 0}, "mean_difference": 0.145, "mean_absolute_difference_as_percent_of_the_mean_size": 74.9, "mean_absolute_difference_in_changes_between_members_as_percent_of_their_mean_size": 3.0}, "TASK against HSE06": {"on_each_member's_sign": {"agree": 3, "disagree": 0}, "on_each_pair's_order": {"agree": 3, "disagree": 0}, "mean_difference": 0.0937, "mean_absolute_difference_as_percent_of_the_mean_size": 48.4, "mean_absolute_difference_in_changes_between_members_as_percent_of_their_mean_size": 12.4}, "LAK against HSE06": {"on_each_member's_sign": {"agree": 3, "disagree": 0}, "on_each_pair's_order": {"agree": 3, "disagree": 0}, "mean_difference": 0.146, "mean_absolute_difference_as_percent_of_the_mean_size": 75.4, "mean_absolute_difference_in_changes_between_members_as_percent_of_their_mean_size": 10.8}}}, {"quantity": "the Fermi level's depth into the conduction band, in eV", "methods_and_checks": ["Plane-wave PAW calculations in VASP 6.6.1 (our patched build) of ordered supercells with the undoped lattice, on r²SCAN's structures (with rVV10 in a layered host), with no spin–orbit coupling. Our own script unfolds their bands onto the host's. The rise of the absorption edge, or of the Fermi level over the valence edge, missed our check: for 10 donors in oxides and GaN, HSE06's was always above the measured one, by a median of 0.24 eV, or 82%, and the meta-GGAs' by 0.23 to 0.29 eV. It had the right order in 39 of the 41 pairs of one lab's samples that differ by over 0.05 eV. Between two shapes of cell, for 120 donors and acceptors in r²SCAN, the dopant's effect on the Fermi level differed by a median of 0.006 eV (2% of its depth), and for one in ten by over 0.04 eV (9%). Its effect on the mass differed by under 4% of the mass for nine in ten."], "members": [{"member": "H", "note": "It takes the site O 8d, beside 3 Zn and 1 Sn. In HSE06, r²SCAN, TASK and LAK its effect on the Fermi level is uncertain. In TASK it mixes so much with the band that its mass is rough.", "HSE06": 1.113, "r²SCAN": 1.068, "TASK": 0.979, "LAK": 1.067}, {"member": "F", "note": "It takes the site O 8d, beside 3 Zn and 1 Sn. Another site or form lies close, and the other methods might prefer it.", "HSE06": 1.413, "r²SCAN": 1.366, "TASK": 1.273, "LAK": 1.345}, {"member": "Cl", "note": "It takes the site O 8d, beside 3 Zn and 1 Sn.", "HSE06": 1.418, "r²SCAN": 1.365, "TASK": 1.27, "LAK": 1.343}], "agreement": {"margin": 0.03, "all methods": {"on_each_member's_sign": {"agree": 3, "disagree": 0}, "on_each_pair's_order": {"agree": 2, "disagree": 0, "too_close_to_tell": 1}}, "r²SCAN against HSE06": {"on_each_member's_sign": {"agree": 3, "disagree": 0}, "on_each_pair's_order": {"agree": 2, "disagree": 0, "too_close_to_tell": 1}, "mean_difference": -0.0483, "mean_absolute_difference_as_percent_of_the_mean_size": 3.7, "mean_absolute_difference_in_changes_between_members_as_percent_of_their_mean_size": 2.6}, "TASK against HSE06": {"on_each_member's_sign": {"agree": 3, "disagree": 0}, "on_each_pair's_order": {"agree": 2, "disagree": 0, "too_close_to_tell": 1}, "mean_difference": -0.141, "mean_absolute_difference_as_percent_of_the_mean_size": 10.7, "mean_absolute_difference_in_changes_between_members_as_percent_of_their_mean_size": 4.6}, "LAK against HSE06": {"on_each_member's_sign": {"agree": 3, "disagree": 0}, "on_each_pair's_order": {"agree": 2, "disagree": 0, "too_close_to_tell": 1}, "mean_difference": -0.063, "mean_absolute_difference_as_percent_of_the_mean_size": 4.8, "mean_absolute_difference_in_changes_between_members_as_percent_of_their_mean_size": 9.5}}}, {"quantity": "the electrons' optical mass, in free electron masses", "methods_and_checks": ["Plane-wave PAW calculations in VASP 6.6.1 (our patched build) of ordered supercells with the undoped lattice, on r²SCAN's structures (with rVV10 in a layered host), with no spin–orbit coupling. Our own script unfolds their bands onto the host's. The masses missed our check against measured plasma energies: for 10 pairs of host and dopant, HSE06's median error was 32%, and the meta-GGAs' 19 to 34%. In HSE06, Mo in In₂O₃ got no mass, and counts as a miss. P in Ge was within 1%, Sn in In₂O₃ about 10% too light, C in GaAs 45% too heavy, and Nb in SrTiO₃ 65% too light. Two labs' masses for Al in ZnO themselves differ by a factor of 1.8. Between two shapes of cell, for 120 donors and acceptors in r²SCAN, the dopant's effect on the Fermi level differed by a median of 0.006 eV (2% of its depth), and for one in ten by over 0.04 eV (9%). Its effect on the mass differed by under 4% of the mass for nine in ten."], "members": [{"member": "H", "note": "It takes the site O 8d, beside 3 Zn and 1 Sn. In HSE06, r²SCAN, TASK and LAK its effect on the Fermi level is uncertain. In TASK it mixes so much with the band that its mass is rough.", "HSE06": 0.531, "r²SCAN": 0.565, "TASK": 0.633, "LAK": 0.559}, {"member": "F", "note": "It takes the site O 8d, beside 3 Zn and 1 Sn. Another site or form lies close, and the other methods might prefer it.", "HSE06": 0.444, "r²SCAN": 0.474, "TASK": 0.488, "LAK": 0.469}, {"member": "Cl", "note": "It takes the site O 8d, beside 3 Zn and 1 Sn.", "HSE06": 0.444, "r²SCAN": 0.475, "TASK": 0.491, "LAK": 0.471}], "agreement": {"margin": 0.04, "all methods": {"on_each_member's_sign": {"agree": 3, "disagree": 0}, "on_each_pair's_order": {"agree": 2, "disagree": 0, "too_close_to_tell": 1}}, "r²SCAN against HSE06": {"on_each_member's_sign": {"agree": 3, "disagree": 0}, "on_each_pair's_order": {"agree": 2, "disagree": 0, "too_close_to_tell": 1}, "mean_difference": 0.0317, "mean_absolute_difference_as_percent_of_the_mean_size": 6.7, "mean_absolute_difference_in_changes_between_members_as_percent_of_their_mean_size": 4.6}, "TASK against HSE06": {"on_each_member's_sign": {"agree": 3, "disagree": 0}, "on_each_pair's_order": {"agree": 2, "disagree": 0, "too_close_to_tell": 1}, "mean_difference": 0.0643, "mean_absolute_difference_as_percent_of_the_mean_size": 13.6, "mean_absolute_difference_in_changes_between_members_as_percent_of_their_mean_size": 66.7}, "LAK against HSE06": {"on_each_member's_sign": {"agree": 3, "disagree": 0}, "on_each_pair's_order": {"agree": 2, "disagree": 0, "too_close_to_tell": 1}, "mean_difference": 0.0267, "mean_absolute_difference_as_percent_of_the_mean_size": 5.6, "mean_absolute_difference_in_changes_between_members_as_percent_of_their_mean_size": 3.4}}}, {"quantity": "the electrons' optical mass over that of the undoped host's rigid bands with as many, less one, in %", "methods_and_checks": ["Plane-wave PAW calculations in VASP 6.6.1 (our patched build) of ordered supercells with the undoped lattice, on r²SCAN's structures (with rVV10 in a layered host), with no spin–orbit coupling. Our own script unfolds their bands onto the host's. Between two shapes of cell, for 120 donors and acceptors in r²SCAN, the dopant's effect on the Fermi level differed by a median of 0.006 eV (2% of its depth), and for one in ten by over 0.04 eV (9%). Its effect on the mass differed by under 4% of the mass for nine in ten."], "members": [{"member": "H", "note": "It takes the site O 8d, beside 3 Zn and 1 Sn. In HSE06, r²SCAN, TASK and LAK its effect on the Fermi level is uncertain. In TASK it mixes so much with the band that its mass is rough.", "HSE06": 18.0, "r²SCAN": 21.0, "TASK": 31.0, "LAK": 21.0}, {"member": "F", "note": "It takes the site O 8d, beside 3 Zn and 1 Sn. Another site or form lies close, and the other methods might prefer it.", "HSE06": -1.0, "r²SCAN": 1.0, "TASK": 1.0, "LAK": 1.0}, {"member": "Cl", "note": "It takes the site O 8d, beside 3 Zn and 1 Sn.", "HSE06": -1.0, "r²SCAN": 2.0, "TASK": 2.0, "LAK": 2.0}], "agreement": {"margin": 8.0, "all methods": {"on_each_member's_sign": {"agree": 1, "disagree": 0, "too_close_to_tell": 2}, "on_each_pair's_order": {"agree": 2, "disagree": 0, "too_close_to_tell": 1}}, "r²SCAN against HSE06": {"on_each_member's_sign": {"agree": 1, "disagree": 0, "too_close_to_tell": 2}, "on_each_pair's_order": {"agree": 2, "disagree": 0, "too_close_to_tell": 1}, "mean_difference": 2.67, "mean_absolute_difference_as_percent_of_the_mean_size": null, "mean_absolute_difference_in_changes_between_members_as_percent_of_their_mean_size": 5.3}, "TASK against HSE06": {"on_each_member's_sign": {"agree": 1, "disagree": 0, "too_close_to_tell": 2}, "on_each_pair's_order": {"agree": 2, "disagree": 0, "too_close_to_tell": 1}, "mean_difference": 6.0, "mean_absolute_difference_as_percent_of_the_mean_size": null, "mean_absolute_difference_in_changes_between_members_as_percent_of_their_mean_size": 57.9}, "LAK against HSE06": {"on_each_member's_sign": {"agree": 1, "disagree": 0, "too_close_to_tell": 2}, "on_each_pair's_order": {"agree": 2, "disagree": 0, "too_close_to_tell": 1}, "mean_difference": 2.67, "mean_absolute_difference_as_percent_of_the_mean_size": null, "mean_absolute_difference_in_changes_between_members_as_percent_of_their_mean_size": 5.3}}}, {"quantity": "the rise of the vertical absorption edge with electrons, at the undoped lattice, in eV", "methods_and_checks": ["Plane-wave PAW calculations in VASP 6.6.1 (our patched build) of ordered supercells with the undoped lattice, on r²SCAN's structures (with rVV10 in a layered host), with no spin–orbit coupling. Our own script unfolds their bands onto the host's. None of these functionals has the carriers' dynamical screening, which narrows a real doped crystal's gap, and only the hybrid has part of their exchange. The rise of the absorption edge, or of the Fermi level over the valence edge, missed our check: for 10 donors in oxides and GaN, HSE06's was always above the measured one, by a median of 0.24 eV, or 82%, and the meta-GGAs' by 0.23 to 0.29 eV. It had the right order in 39 of the 41 pairs of one lab's samples that differ by over 0.05 eV."], "members": [{"member": "H", "note": "It takes the site O 8d, beside 3 Zn and 1 Sn. In HSE06, r²SCAN, TASK and LAK its effect on the Fermi level is uncertain. In TASK it mixes so much with the band that its mass is rough.", "HSE06": 1.256, "r²SCAN": 1.345, "TASK": 1.182, "LAK": 1.332}, {"member": "F", "note": "It takes the site O 8d, beside 3 Zn and 1 Sn. Another site or form lies close, and the other methods might prefer it.", "HSE06": 1.193, "r²SCAN": 1.284, "TASK": 1.159, "LAK": 1.264}, {"member": "Cl", "note": "It takes the site O 8d, beside 3 Zn and 1 Sn.", "HSE06": 1.308, "r²SCAN": 1.401, "TASK": 1.255, "LAK": 1.396}], "agreement": {"margin": 0.03, "all methods": {"on_each_member's_sign": {"agree": 3, "disagree": 0}, "on_each_pair's_order": {"agree": 2, "disagree": 0, "too_close_to_tell": 1}}, "r²SCAN against HSE06": {"on_each_member's_sign": {"agree": 3, "disagree": 0}, "on_each_pair's_order": {"agree": 3, "disagree": 0}, "mean_difference": 0.091, "mean_absolute_difference_as_percent_of_the_mean_size": 7.3, "mean_absolute_difference_in_changes_between_members_as_percent_of_their_mean_size": 3.5}, "TASK against HSE06": {"on_each_member's_sign": {"agree": 3, "disagree": 0}, "on_each_pair's_order": {"agree": 2, "disagree": 0, "too_close_to_tell": 1}, "mean_difference": -0.0537, "mean_absolute_difference_as_percent_of_the_mean_size": 4.3, "mean_absolute_difference_in_changes_between_members_as_percent_of_their_mean_size": 34.8}, "LAK against HSE06": {"on_each_member's_sign": {"agree": 3, "disagree": 0}, "on_each_pair's_order": {"agree": 3, "disagree": 0}, "mean_difference": 0.0783, "mean_absolute_difference_as_percent_of_the_mean_size": 6.3, "mean_absolute_difference_in_changes_between_members_as_percent_of_their_mean_size": 14.8}}}, {"quantity": "the lattice's mean linear strain over the dopants' density, in Å³", "methods_and_checks": ["r²SCAN in VASP 6.6.1 (our patched build): the stress of an ordered supercell, relaxed at the undoped lattice, over the host's stiffness. Against measured lattices, for 17 dopants in Si, Ge, diamond, GaAs, GaSb and two oxides, the median error in the strain over the dopants' density was 0.25 Å³, or 9%, with every sign right, which passed our check. In those oxides, Nb's in SrTiO₃ was 1% too large, and Sn's in In₂O₃ 37% too small. It has no layered host."], "members": [{"member": "H", "note": "It takes the site O 8d, beside 3 Zn and 1 Sn. In HSE06, r²SCAN, TASK and LAK its effect on the Fermi level is uncertain. In TASK it mixes so much with the band that its mass is rough.", "r²SCAN": 1.65}, {"member": "F", "note": "It takes the site O 8d, beside 3 Zn and 1 Sn. Another site or form lies close, and the other methods might prefer it.", "r²SCAN": 2.47}, {"member": "Cl", "note": "It takes the site O 8d, beside 3 Zn and 1 Sn.", "r²SCAN": 5.39}]}, {"quantity": "the scattering potential for electrons, in eV Å³", "methods_and_checks": ["Plane-wave PAW calculations in VASP 6.6.1 (our patched build) of ordered supercells with the undoped lattice, on r²SCAN's structures (with rVV10 in a layered host), with no spin–orbit coupling. Our own script unfolds their bands onto the host's. The array folds host states near the conduction edge onto each other, and the dopant's self-consistent potential mixes them. The scattering potential is the root-mean-square matrix element between those that first become nearly level, about 1.69 eV from the edge and 0.81 Å⁻¹ apart, times the cell's volume. Where a second band is nearly level at the same wavevector, the mean includes the element with it too, which may be zero by symmetry. In the Born approximation the rate of scattering between them goes as its square. It isn't a mobility, and says nothing of scattering between other states. It's left out where the dopant mixes them strongly with further levels. It hasn't been checked against measurements."], "members": [{"member": "H", "note": "It takes the site O 8d, beside 3 Zn and 1 Sn. In HSE06, r²SCAN, TASK and LAK its effect on the Fermi level is uncertain. In TASK it mixes so much with the band that its mass is rough.", "HSE06": 180.0, "r²SCAN": 170.0, "TASK": 170.0, "LAK": 170.0}, {"member": "F", "note": "It takes the site O 8d, beside 3 Zn and 1 Sn. Another site or form lies close, and the other methods might prefer it.", "HSE06": 16.0, "r²SCAN": 12.0, "TASK": 14.0, "LAK": 15.0}, {"member": "Cl", "note": "It takes the site O 8d, beside 3 Zn and 1 Sn.", "HSE06": 14.0, "r²SCAN": 15.0, "TASK": 9.0, "LAK": 19.0}], "agreement": {"margin": 10.0, "all methods": {"on_each_member's_sign": {"agree": 2, "disagree": 0, "too_close_to_tell": 1}, "on_each_pair's_order": {"agree": 2, "disagree": 0, "too_close_to_tell": 1}}, "r²SCAN against HSE06": {"on_each_member's_sign": {"agree": 3, "disagree": 0}, "on_each_pair's_order": {"agree": 2, "disagree": 0, "too_close_to_tell": 1}, "mean_difference": -4.33, "mean_absolute_difference_as_percent_of_the_mean_size": 7.1, "mean_absolute_difference_in_changes_between_members_as_percent_of_their_mean_size": 6.6}, "TASK against HSE06": {"on_each_member's_sign": {"agree": 2, "disagree": 0, "too_close_to_tell": 1}, "on_each_pair's_order": {"agree": 2, "disagree": 0, "too_close_to_tell": 1}, "mean_difference": -5.67, "mean_absolute_difference_as_percent_of_the_mean_size": 8.1, "mean_absolute_difference_in_changes_between_members_as_percent_of_their_mean_size": 4.8}, "LAK against HSE06": {"on_each_member's_sign": {"agree": 3, "disagree": 0}, "on_each_pair's_order": {"agree": 2, "disagree": 0, "too_close_to_tell": 1}, "mean_difference": -2.0, "mean_absolute_difference_as_percent_of_the_mean_size": 7.6, "mean_absolute_difference_in_changes_between_members_as_percent_of_their_mean_size": 9.0}}}]}